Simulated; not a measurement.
{"formula": "La2NiPd4Ga3", "space_group": "P-4m2", "property": "plasma frequency and Fermi velocity", "method": {"name": "r²SCAN", "program": "The DFT code and BoltzTraP2 26.3.1", "known_error": "In our tests on 28 metals, its plasma frequencies missed the measured ones by 13% in the median and were mostly too high, most of all in the magnets Fe and FeSn, at 1.7 and 2.6 times the measured."}, "notes": ["BoltzTraP2 interpolated the bands from 276 irreducible k-points. The sums over the Fermi surface are at 300 K, without spin–orbit coupling. The plasma frequency is Drude's, unscreened. All electrons are taken to have one mean free path λ, which isn't calculated. Correlations that make electrons heavier are left out."], "structure": {"cell": {"a": 4.271, "c": 10.45}, "sites": [["La", "2g", 0, 0.5, 0.2382], ["Ni", "1a", 0, 0, 0], ["Pd", "1c", 0.5, 0.5, 0.5], ["Pd", "1d", 0, 0, 0.5], ["Pd", "2g", 0, 0.5, 0.8671], ["Ga", "1b", 0.5, 0.5, 0], ["Ga", "2g", 0, 0.5, 0.627]], "relaxed_in": "r²SCAN", "starting_structure": "a calculated one from the Alexandria database"}, "values": {"plasma_frequency_eV": 4.14, "rms_fermi_velocity_1e5_m_per_s": 4.27, "resistivity_times_mean_free_path_1e-16_ohm_m2": 12.7, "lowest_plasma_frequency_eV": 2.87, "highest_plasma_frequency_eV": 4.65, "resistivity_times_mean_free_path_along_best_axis_1e-16_ohm_m2": 10.1, "resistivity_times_mean_free_path_along_worst_axis_1e-16_ohm_m2": 27.2}, "ground_state": {"method": "r²SCAN", "program": "dft", "energy_above_hull_meV_per_atom": 64, "magnetic_order": "none"}, "notes_on_the_results": {"notes": ["The plasma frequency is 4.65 eV in the ab plane and 2.87 along c, with a root mean square of 4.14. On their own k-mesh, these sums have 0.69 states per eV and atom at the Fermi level.", "The resistivity times λ is 10.1 × 10⁻¹⁶ Ω m² in the ab plane and 27.2 along c, with a harmonic mean of 12.7."]}, "run_times": {"this_property": ["r²SCAN single point with band energies (10 atoms, 256 k-points, bands at 50 k-points): 35 s on 4 vCPUs (AMD EPYC).", "r²SCAN single point with band energies, 4 runs (10 atoms, 256 k-points): from 20 s to 34 s (both of those: bands at 320 k-points) on 16 vCPUs (AMD EPYC), summing to 1.7 min.", "BoltzTraP2, band interpolation and Boltzmann transport, 3 runs (10 atoms, 10 bands): from 5 s (50 irreducible k-points) to 5 s (276 irreducible k-points) on 4 vCPUs (AMD EPYC), summing to 15 s.", "Together these used 31 vCPU-minutes."]}}